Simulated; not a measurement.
{"material": "amorphous Al₇₃Si₂₂Ba₅ oxide", "family": "silicate glasses and oxynitrides", "design": {"base": "Al", "second": "Si", "second_percent": 22, "third": "Ba", "third_percent": 5, "fourth": null, "fourth_percent": 0, "nitrogen": 0}, "nominal_atomic_percent": {"Al": 28.24, "Ba": 1.93, "O": 61.32, "Si": 8.51}, "method": "One cell of this glass, which learned potentials quenched from the melt and DFT then relaxed. One cell's values scatter about the glass's. Springs kept the hot anions from pairing. So fast a quench leaves more disorder than a real glass has, and the composition may really crystallise or unmix. VASP then calculated the cells in r²SCAN+rVV10 at one k-point, without spin. A learned potential proposes how the ions follow a strain or a field, and directions in which it slides are pinned. That can leave one cell's modulus a fifth too high. The moduli are Voigt's averages, an upper bound. Neighbours are counted within 1.32 times the cation's usual distance to its three nearest anions, and their means are over the cations. The mean bond length averages each kind of bond's median. The formation energy is from the elements' crystals and molecules, with no correction. The electrons' responses are plain r²SCAN's. The spectrum is of independent electrons on a finer mesh, with the empty bands raised by HSE06's shift. Tauc's line is fitted where α is 30,000 to 200,000 per cm, and no gap is given where it ends well below the cells' lowest transitions. The index is at 633 nm, from ε∞ in a finite field, with that spectrum's dispersion.", "check_against_measurements": {"summary": "Against measurements on dense films and bulk glasses of oxides and oxynitrides, this method's mean error, and its root-mean-square error in a change, were: density 1% low and 5% (45 cases); Young's modulus 18% low and 21% (29 cases); index 1% high and 3% (34 cases); dielectric constant κ 3% low and 37% (76 cases); Tauc gap 13% low and 23% (31 cases, and 1 with no value). Over amorphous materials of all sorts, they were 1% high and 2% for 50 bond lengths, and 1% high and 13% for 53 coordination numbers. No formation energy or thermal conductivity was compared.", "properties": {"density": {"bar": "met", "least_change_taken_as_resolved": "12%"}, "Young's modulus": {"bar": "missed, with an error in a change of 21% (23% among films), against a bar of 11% and 64% for predicting no change", "least_change_taken_as_resolved": "26%"}, "refractive index": {"bar": "missed, with an error in a change of 4.1% among films, against a bar of 3.5% and 19% for predicting no change", "least_change_taken_as_resolved": "7%"}, "dielectric constant κ": {"bar": "missed, with an error in a change of 37% (45% among films), against a bar of 15% and 90% for predicting no change", "least_change_taken_as_resolved": "57%"}, "Tauc gap": {"bar": "missed, with an error in a change of 23%, against a bar of 9% and 39% for predicting no change", "least_change_taken_as_resolved": "26%"}, "mean bond length": {"bar": "missed, with an error in a change of 2.7% among films, against a bar of 2% and 22% for predicting no change", "least_change_taken_as_resolved": "4%"}, "mean coordination number": {"bar": "missed, with an error in a change of 13% (15% among films), against a bar of 10% and 69% for predicting no change", "least_change_taken_as_resolved": "17%"}}}, "atoms_in_the_cell": {"Al": 28, "Ba": 2, "O": 60, "Si": 8}, "density_g_per_cm3": 3.186, "youngs_modulus_gpa": 119.683, "mean_coordination": 4.684, "mean_bond_length_angstrom": 1.872, "formation_energy_ev_per_atom": -3.175, "bulk_modulus_gpa": 77.377, "shear_modulus_gpa": 48.174, "failures": [], "structure_from_the_learned_potential": {"cubic_cell_side_angstrom": 10.497, "positions_angstrom": {"Al": [[7.479, 8.029, 8.363], [9.302, 4.446, 1.781], [1.431, 5.847, 5.621], [4.275, 5.889, 6.22], [7.583, 1.413, 1.954], [1.846, 0.38, 5.963], [7.004, 3.233, 0.233], [5.183, 0.89, 3.803], [3.066, 5.046, 8.424], [6.181, 2.596, 7.576], [4.649, 0.281, 8.953], [3.656, 7.903, 1.35], [4.467, 1.154, 0.856], [7.664, 0.412, 9.2], [4.862, 9.144, 6.202], [7.264, 9.44, 3.918], [0.51, 3.885, 7.448], [0.447, 2.532, 5.023], [5.744, 5.213, 9.303], [6.321, 8.96, 0.716], [1.345, 6.324, 2.599], [3.051, 8.212, 4.41], [1.129, 3.205, 1.96], [2.098, 0.864, 2.709], [8.884, 7.362, 2.519], [1.987, 2.359, 9.934], [10.068, 1.221, 0.659], [9.855, 10.397, 3.701]], "Ba": [[1.432, 8.183, 8.505], [6.11, 4.494, 3.295]], "O": [[5.674, 10.031, 4.835], [2.321, 3.719, 0.747], [1.925, 6.8, 4.185], [0.38, 1.609, 9.45], [1.101, 0.039, 7.505], [1.51, 2.388, 3.461], [6.514, 5.067, 0.548], [7.183, 2.364, 6.19], [7.886, 3.292, 1.791], [9.226, 2.673, 4.501], [4.217, 4.66, 10.073], [9.079, 5.449, 0.289], [1.948, 3.602, 8.516], [4.525, 2.917, 7.144], [5.914, 5.711, 5.55], [7.731, 7.601, 1.118], [10.341, 9.846, 0.376], [0.218, 7.543, 1.906], [5.816, 2.21, 1.094], [8.324, 0.191, 4.814], [8.587, 5.703, 2.884], [1.572, 1.435, 1.107], [3.559, 1.495, 9.8], [0.56, 4.81, 2.512], [1.06, 9.884, 2.767], [9.175, 7.745, 8.099], [4.723, 5.62, 7.923], [6.825, 1.77, 3.621], [4.182, 9.725, 7.697], [10.007, 5.209, 7.915], [10.19, 3.03, 1.017], [2.211, 8.658, 0.621], [2.321, 2.09, 5.95], [6.739, 10.079, 2.219], [6.617, 3.633, 8.983], [2.928, 6.155, 1.692], [4.534, 2.275, 4.572], [8.981, 0.321, 8.106], [3.741, 8.514, 2.914], [6.931, 7.73, 4.246], [6.184, 1.05, 8.459], [2.505, 5.979, 7.011], [6.5, 8.125, 6.831], [0.46, 0.63, 4.911], [8.117, 1.423, 0.077], [4.133, 7.595, 5.665], [7.045, 6.532, 9.225], [3.538, 4.521, 5.278], [7.201, 9.254, 9.58], [8.997, 8.856, 3.397], [8.272, 6.277, 6.147], [0.764, 4.233, 5.681], [0.274, 7.049, 6.191], [9.29, 0.878, 2.313], [10.345, 2.316, 7.003], [5.067, 10.194, 0.098], [2.93, 9.755, 5.253], [5.15, 7.643, 0.59], [2.205, 6.007, 9.709], [3.877, 0.821, 2.499]], "Si": [[0.809, 9.036, 1.35], [6.911, 6.96, 5.645], [2.926, 5.178, 0.38], [7.688, 6.2, 0.241], [10.398, 1.024, 7.994], [9.551, 6.517, 7.096], [3.702, 2.957, 5.743], [7.946, 1.803, 4.908]]}}, "structure_relaxed_by_dft": {"cubic_cell_side_angstrom": 10.49, "positions_angstrom": {"Al": [[7.481, 8.029, 8.354], [9.294, 4.442, 1.784], [1.441, 5.838, 5.615], [4.272, 5.889, 6.218], [7.574, 1.411, 1.95], [1.843, 0.374, 5.954], [7.001, 3.229, 0.229], [5.174, 0.895, 3.804], [3.073, 5.032, 8.42], [6.174, 2.599, 7.576], [4.636, 0.284, 8.945], [3.659, 7.893, 1.336], [4.462, 1.141, 0.861], [7.655, 0.412, 9.194], [4.868, 9.138, 6.198], [7.258, 9.436, 3.91], [0.511, 3.882, 7.45], [0.449, 2.533, 5.025], [5.748, 5.22, 9.301], [6.316, 8.951, 0.714], [1.34, 6.319, 2.6], [3.054, 8.207, 4.399], [1.124, 3.201, 1.966], [2.094, 0.859, 2.722], [8.876, 7.36, 2.523], [1.981, 2.351, 9.935], [10.062, 1.218, 0.664], [9.844, 10.39, 3.701]], "Ba": [[1.457, 8.177, 8.501], [6.078, 4.493, 3.273]], "O": [[5.674, 10.029, 4.834], [2.326, 3.709, 0.758], [1.925, 6.799, 4.181], [0.378, 1.602, 9.447], [1.098, 0.031, 7.496], [1.51, 2.391, 3.468], [6.524, 5.062, 0.543], [7.178, 2.364, 6.194], [7.878, 3.293, 1.789], [9.223, 2.684, 4.5], [4.224, 4.661, 10.079], [9.094, 5.462, 0.296], [1.948, 3.592, 8.517], [4.519, 2.923, 7.137], [5.905, 5.706, 5.54], [7.721, 7.606, 1.124], [10.327, 9.843, 0.375], [0.213, 7.534, 1.903], [5.819, 2.191, 1.091], [8.312, 0.198, 4.809], [8.572, 5.699, 2.883], [1.558, 1.434, 1.12], [3.547, 1.483, 9.801], [0.554, 4.805, 2.516], [1.056, 9.872, 2.767], [9.177, 7.75, 8.095], [4.727, 5.619, 7.922], [6.816, 1.775, 3.617], [4.172, 9.73, 7.681], [9.995, 5.2, 7.912], [10.18, 3.03, 1.016], [2.21, 8.65, 0.624], [2.32, 2.083, 5.946], [6.74, 10.072, 2.207], [6.619, 3.633, 8.977], [2.92, 6.153, 1.691], [4.526, 2.287, 4.556], [8.963, 0.326, 8.092], [3.769, 8.478, 2.908], [6.924, 7.726, 4.234], [6.173, 1.053, 8.461], [2.509, 5.964, 7.011], [6.495, 8.123, 6.824], [0.454, 0.63, 4.906], [8.115, 1.422, 0.077], [4.126, 7.596, 5.668], [7.055, 6.531, 9.216], [3.53, 4.527, 5.266], [7.2, 9.248, 9.579], [8.993, 8.851, 3.402], [8.268, 6.276, 6.145], [0.771, 4.228, 5.684], [0.284, 7.039, 6.187], [9.28, 0.879, 2.313], [10.345, 2.312, 6.997], [5.054, 10.175, 0.094], [2.923, 9.756, 5.22], [5.146, 7.626, 0.56], [2.2, 5.993, 9.698], [3.872, 0.813, 2.504]], "Si": [[0.801, 9.027, 1.348], [6.906, 6.955, 5.636], [2.919, 5.171, 0.382], [7.695, 6.204, 0.244], [10.39, 1.018, 7.988], [9.549, 6.515, 7.094], [3.694, 2.964, 5.733], [7.938, 1.814, 4.903]]}}, "run_times": ["melt and quench on the learned potential PET-MAD-S 1.6, 6 runs (98 to 101 atoms): 6,478 to 7,321 s each on 4 vCPUs (AMD EPYC).", "r²SCAN+rVV10 relaxation in VASP, 6 runs (98 to 101 atoms): 189 to 618 s each on 16 vCPUs (AMD EPYC, Intel Xeon).", "r²SCAN response to a field in VASP, 4 runs (98 to 101 atoms): 467 to 715 s each on 16 vCPUs (AMD EPYC, Intel Xeon).", "r²SCAN+rVV10 force constants in VASP, 4 runs (98 to 101 atoms): 343 to 617 s each on 16 vCPUs (AMD EPYC, Intel Xeon).", "r²SCAN+rVV10 elastic constants in VASP, 6 runs (98 to 101 atoms): 487 to 991 s each on 16 vCPUs (AMD EPYC).", "HSE06 levels in VASP, 4 runs (98 to 101 atoms): 101 to 199 s each on 16 vCPUs (AMD EPYC, Intel Xeon).", "r²SCAN optical spectrum in VASP, 4 runs (98 to 101 atoms): 273 to 651 s each on 16 vCPUs (AMD EPYC, Intel Xeon)."]}